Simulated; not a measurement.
{"formula": "Nb4Au", "space_group": "Fmmm", "property": "Bader charges", "method": {"name": "r²SCAN, with Bader's analysis of the density", "program": "our DFT code", "known_error": "In our tests on over 100 crystals, our DFT code's and VASP's mean charges of an element differed by 0.01 e in the median, and by about 0.3 e at most, in perchlorates, where our DFT code's match a calculation with all the electrons."}, "notes": ["Sites are numbered by element in the order of the structure's list, and are given only where an element's atoms differ by 0.05 e or more.", "A Bader charge is not an oxidation state: in a salt it's usually smaller, and in an alloy it also counts how the atoms share the space.", "Our own script averages the atoms' charges, and gives any maximum of the density on a bond between two like atoms of a non-metal or metalloid to those atoms.", "Electrons between the atoms, as in an electride, count as an atom's unless the density has a maximum there.", "The values leave out spin–orbit coupling."], "values": {"mean_charges_e": {"Nb": 0.2, "Au": -0.82}, "charges_of_unlike_sites_e": {"Nb1": 0.06, "Nb2": 0.35}, "mean_basin_volumes_Å3": {"Nb": 17.2, "Au": 19.9}}, "structure": {"cell": {"a": 3.437, "b": 4.411, "c": 23.448}, "sites": [["Nb", "8i", 0, 0, 0.199], ["Nb", "8i", 0, 0, 0.4011], ["Au", "4a", 0, 0, 0]], "relaxed_in": "r²SCAN", "starting_structure": "a calculated one, made by putting other elements into a structure from the Materials Project or the Crystallography Open Database and relaxing it with the learned potential PET-OMat"}, "ground_state": {"method": "r²SCAN", "program": "our DFT code", "energy_above_hull_meV_per_atom": 35, "magnetic_order": "none"}, "run_times": {"this_property": ["Our DFT code, r²SCAN single point with Bader charges (5 atoms, 945 k-points): 17 s on 4 vCPUs (AMD EPYC)."]}}